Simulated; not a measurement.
{"formula": "Ga2AsP", "space_group": "I-42d", "property": "point defect", "of": {"defect": "interstitial H"}, "method": {"name": "DD-RSH-CAM supercell at one k-point, with the atoms held where r²SCAN left them after a search in PBEsol, and corrected for its size", "program": "VASP 6.6.1, with our DFT code for the band gap and the permittivities, and pydefect 0.10.1 for the correction", "known_error": "Hydrogen's levels were 0.13 eV from measured ones on average in eight semiconductors."}, "notes": ["Charges from +1 to −1 were calculated, in a supercell of 48 atoms whose images lie 10.4 Å apart. There, at one mean-value k-point, away from Γ, VASP relaxed eleven defect structures with PBEsol, and then, with r²SCAN, the best at each charge that the defect held. A relaxation stops, often at its first step in the second functional, once it is predicted to gain under 4 meV more in the first or 8 meV in the second, and that gain is counted. One that runs out of steps may have up to 50 meV left. The size correction (after Kumagai and Oba) uses a static permittivity of 12.3 to 12.4 by axis.", "Only its likeliest places were calculated, so a lower one may have been missed. Only the nearest neighbours are listed, so longer bonds may be left out.", "The remaining notes are on the crystal's structure and ground state.", "The gap in r²SCAN is typically 20 to 30% too narrow, by our tests."], "values": {"host_band_gap_eV": 2.13, "stable_charges": [1, -1], "transition_levels": [{"charges": "+1/-1", "above_valence_band_eV": 1.16, "below_conduction_band_eV": 0.97}]}, "structure": {"cell": {"a": 5.558, "c": 11.104}, "sites": [["Ga", "8d", 0.2621, 0.25, 0.125], ["As", "4a", 0, 0, 0], ["P", "4b", 0, 0, 0.5]], "relaxed_in": "r²SCAN", "starting_structure": "a calculated one from the Alexandria database"}, "ground_state": {"method": "r²SCAN", "program": "our DFT code", "energy_above_hull_meV_per_atom": 3, "magnetic_order": "none"}, "notes_on_the_results": {"notes": ["VASP then ran DD-RSH-CAM on three of the defect's structures and on the perfect cell, with the atoms held. Those are the states that were stable in r²SCAN or might become so, and the hybrid hasn't tested any other charge. The valence-band top is the perfect cell's highest level, moved by r²SCAN's step from its k-point to the true top, and the gap of 2.1 eV is DD-RSH-CAM's by our DFT code. DD-RSH-CAM's share of exact exchange falls from 100% at short range to 10% at long range, which is the inverse of the crystal's electronic permittivity, and is half way between at 0.4 Å.", "As the Fermi level rises through the gap, the defect's charge goes from +1 to −1. (+1/−1) lies 1.16 eV above the valence-band top and 0.97 eV below the conduction-band bottom. It takes more than one electron at once (negative U), and there the charge 0 lies 0.51 eV higher.", "Counting from the valence-band top, the study from r²SCAN's energies, in HSE06's gap of 2.1 eV, has (+1/−1) at 1.04 eV. That puts (+1/−1) 1.02 eV below HSE06's conduction-band bottom.", "At a charge of +1, it has 1 P at 1.40 Å. At a charge of −1, it has 2 Ga at 1.84 to 1.86 Å.", "The remaining notes are on the crystal's structure and ground state.", "An estimate puts this formula's other structure higher. It rests on a stored DFT result in our DFT code's r²SCAN+rVV10, shifted by a fit to the scale of our DFT code's r²SCAN. Only the shift depends on a structure that a learned potential relaxed."]}, "run_times": {"this_property": ["Our DFT code, r²SCAN DFPT permittivity and Born charges with their ground state (8 atoms, 5×5×5 k-mesh, 8×8×8 k-mesh for the density and further k-points of its own for the field's response): 27 s on 16 vCPUs (AMD EPYC).", "Our DFT code, RPA@r²SCAN dielectric matrix at one q-point with its ground state (8 atoms, 4 k-points, 715 empty bands, 150 eV screening cutoff): 23 s on 16 vCPUs (Intel Xeon).", "Our DFT code, DD-RSH-CAM single point (8 atoms, 75 k-points): 38 s on 16 vCPUs (Intel Xeon).", "Our DFT code, DD-RSH-CAM's screened stand-in single point with band energies (8 atoms, 75 k-points, bands at 3 k-points): 60 s on 16 vCPUs (Intel Xeon).", "Our DFT code, r²SCAN single point (8 atoms, 75 k-points): 8 s on 4 vCPUs (Intel Xeon).", "Our DFT code, HSE06 single point with band energies (8 atoms, 75 k-points, bands at 3 k-points): 26 s on 16 vCPUs (AMD EPYC).", "Our DFT code, r²SCAN single point with band energies (8 atoms, 147 k-points, bands at 4 k-points): 10 s on 4 vCPUs (Intel Xeon).", "Our DFT code, r²SCAN DFPT Γ-point phonons, permittivity and Born charges with their ground state (8 atoms, 5×5×5 k-mesh, 8×8×8 k-mesh for the density and further k-points of its own for the field's response): 42 s on 16 vCPUs (AMD EPYC).", "pydefect, finite-size charge corrections, 13 runs: 2 to 4 s each on 4 vCPUs (Intel Xeon), summing to 32 s.", "Its runs, timed or not, include those on the perfect crystal, and the semilocal search for the defect's structures."]}}